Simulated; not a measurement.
{"material": "amorphous SiO₂/largely crystalline HfO₂ with an oxide layer of 75% Sr and 25% Tc", "family": "dipole layers between amorphous silica and largely crystalline hafnia", "design": {"dopant": "Tc", "codopant": "Sr", "share": 75}, "added_cations_1e14_per_cm2": {"Sr": 5.44, "Tc": 1.81}, "method": "Learned potentials made this structure. NEP89 quenched the two films, and PET-MAD relaxed them, and then, with every mass set to 25 u, melted the middle of the stack at 5000 K, held it at 3200 K for 4.5 ps, cooled it to 1400 K in 9 ps and then to 100 K, and relaxed it. r²SCAN at 500 eV (PAW, Γ point, dipole correction) then relaxed it for up to 12 steps, towards 0.12 eV/Å. Atoms tagged 0 stayed where the potentials put them, and those tagged 2 moved as one body. The undoped stacks' and crystalline oxides' values were calculated beforehand in the DFT code, with the same PAW files. A threshold shift is the vacuum step of a blank, which is the same stack with a layer of HfO₂, less this stack's. In trials with Tc alone, no chain of bonds joined the silica to the hafnia in 8 of 11 cells. The shift of such a cell is that of two separate faces with the oxide between them, and not of a bonded gate stack.", "check_against_measurements": "This method missed its check: for six elements, differences between mean shifts were 0.32 V off, where 0.25 was allowed and predicting no change gives 0.44. That supports a large change's direction, and not its size. The other quantities are unchecked. Measured with Sr alone, in other stacks: the most negative of five caps of unknown dose (Kirsch et al., Applied Physics Letters, 2008), whose shifts were 0.25 to 0.6 V in size (Sivasubramani et al., VLSI Symposium 2007). No measured shift was compared for Tc.", "limits": "There is no silicon channel, gate metal or fixed charge, and the layer was put at the interface by hand. The potentials have no explicit long-range electrostatics. PET-MAD's energies favour large dipoles more than r²SCAN's do, so it probably exaggerates differences between layers. The slab's free faces can set its gap. The melt's height is fixed by an assumed volume for each oxide, which the added thickness mostly repeats.", "note": "This is one small glass. Its step scatters from glass to glass by 0.6 to 1.2 V, depending on the layer, so only the mean of many is a prediction. A state's shares are as the DFT code divides it among the atoms, and another division would give other shares.", "zero_of_the_shifts": "The blank only adds HfO₂ to HfO₂, which should shift nothing, yet its vacuum step lies 0.26 ± 0.05 V from that of the stack with no layer, for an unknown cause. So the zero of these shifts is unsure by about that much, and those from the blank were mostly more negative than the measured ones.", "threshold_shift_of_all_cells_V": {"mean": -0.883, "standard_error": 0.09, "cells": 110, "mean_from_the_stack_with_no_layer": -0.602}, "r2SCAN": {"vacuum_step_hafnia_less_silica_eV": -1.349, "slab_gap_eV": 0.679, "highest_filled_state_shares": {"O": 0.94, "Si": 0.04, "Hf": 0.0, "Tc": 0.0, "Sr": 0.01}, "lowest_empty_state_shares": {"O": 0.5, "Si": 0.0, "Hf": 0.02, "Tc": 0.48, "Sr": 0.01}, "threshold_shift_V": 0.01, "largest_force_left_eV_per_angstrom": 0.086, "dopants": {"Sr": {"effective_coordination_number": 5.42, "oxygen_bond_angstrom": 2.509, "share_of_its_oxygens_on_Si": 0.58, "share_of_its_oxygens_on_Hf": 0.38}, "Tc": {"effective_coordination_number": 4.1, "oxygen_bond_angstrom": 1.749, "share_of_its_oxygens_on_Si": 0.11, "share_of_its_oxygens_on_Hf": 0.56}}, "Si_O_Si_bridges": 43, "oxygens_on_one_Si": 10, "O_O_bonds": 0}, "structure_from_the_learned_potentials": {"cell_angstrom": [10.5, 10.5, 30.0], "elements": "O Si O O O O Si O O O Si O O O Si O O Si O Si O Si O O O Si O Si Si O Si Si O O O O Si O O O O O Si O O O O O Si Si Si Si O O O O O O O O Si O O Si Si Si O O Si O Si O Hf O O O Hf Hf Hf O O O Hf Hf O O O Hf Hf O O Hf O O O O Hf O O Hf Hf Hf O O O O O O Hf O Hf O O O O O Hf O Hf Hf O Hf O Hf O O O O O O Hf O Hf O O O O O Hf Hf O O O O O Tc O O O Sr O Sr O Sr O Sr O O Tc Sr O Sr O O O", "tags": "101011110110010110111010100010111101110000100001001010100100000101101100222222211122122112121111122112221122211121212121212121212211221212111211111111111111111111111", "positions_angstrom": [[6.005, 1.714, 12.558], [9.276, 6.598, 8.794], [1.562, 10.019, 10.51], [2.996, 5.014, 5.077], [9.638, 0.612, 9.697], [8.862, 8.218, 11.809], [7.919, 3.126, 15.202], [3.945, 0.795, 10.994], [1.563, 6.036, 6.808], [8.704, 6.171, 10.231], [0.35, 0.51, 10.793], [9.256, 2.443, 7.362], [2.486, 1.594, 8.802], [7.646, 10.409, 11.181], [8.118, 1.306, 7.251], [10.096, 0.064, 12.19], [4.214, 5.35, 12.14], [5.619, 5.34, 8.348], [3.621, 8.75, 11.558], [3.226, 9.864, 10.513], [8.262, 2.674, 13.604], [3.418, 9.474, 7.331], [2.673, 3.88, 10.398], [8.483, 7.932, 8.276], [6.187, 8.327, 14.702], [4.455, 5.193, 5.78], [5.246, 6.572, 5.418], [1.819, 4.564, 6.145], [7.707, 8.732, 15.066], [4.248, 5.209, 7.438], [4.398, 1.432, 12.391], [1.697, 2.803, 9.654], [3.565, 2.823, 12.642], [8.844, 5.814, 12.903], [0.328, 7.123, 8.741], [6.615, 6.686, 11.828], [8.668, 9.738, 12.283], [1.729, 4.706, 12.832], [0.644, 3.569, 8.649], [4.739, 2.2, 7.494], [10.146, 8.079, 6.367], [4.772, 8.794, 6.756], [8.316, 6.697, 11.714], [6.522, 4.073, 7.829], [7.016, 1.912, 6.217], [3.622, 9.763, 8.934], [6.17, 6.789, 7.876], [8.013, 2.431, 10.949], [5.922, 2.996, 6.738], [5.887, 7.631, 6.503], [8.104, 1.047, 10.091], [8.675, 8.676, 6.85], [4.035, 0.525, 13.671], [8.685, 10.321, 6.899], [0.94, 2.028, 10.887], [0.257, 4.085, 6.042], [2.465, 3.141, 6.666], [4.44, 9.421, 21.284], [2.119, 8.528, 7.184], [7.323, 1.287, 8.665], [10.026, 3.853, 7.495], [3.101, 0.407, 6.598], [5.366, 3.873, 5.478], [5.684, 5.392, 11.466], [0.922, 7.451, 7.247], [7.239, 2.754, 12.336], [6.548, 4.209, 12.168], [9.201, 5.213, 7.895], [2.961, 4.231, 11.997], [5.458, 5.225, 9.907], [3.167, 1.871, 7.346], [7.318, 8.254, 6.013], [9.656, 2.43, 23.393], [8.301, 9.433, 24.854], [3.05, 5.929, 24.864], [8.3, 5.929, 24.855], [9.669, 5.928, 23.386], [6.999, 4.177, 24.492], [9.668, 9.43, 23.385], [7.181, 7.818, 18.795], [5.409, 0.709, 19.019], [8.387, 0.503, 18.624], [1.754, 7.679, 24.493], [7.006, 7.68, 24.485], [3.486, 4.38, 17.916], [8.242, 0.693, 22.903], [5.851, 2.431, 24.921], [3.404, 10.408, 17.564], [8.133, 7.598, 20.67], [2.992, 4.172, 22.912], [2.516, 9.254, 19.07], [1.746, 0.681, 24.5], [4.255, 1.76, 17.025], [1.499, 7.189, 20.326], [9.546, 6.128, 21.372], [8.581, 7.422, 15.368], [3.402, 7.668, 20.778], [0.598, 2.43, 24.923], [5.521, 4.177, 23.108], [4.546, 2.593, 18.844], [5.677, 0.58, 20.967], [4.416, 5.93, 23.391], [0.273, 4.177, 23.11], [5.861, 5.935, 24.913], [7.154, 9.736, 20.539], [0.526, 0.476, 20.029], [3.005, 7.682, 22.909], [5.52, 0.684, 23.109], [4.404, 2.431, 23.4], [2.47, 1.902, 18.83], [0.564, 8.945, 19.533], [5.841, 5.815, 16.893], [5.862, 9.428, 24.915], [7.816, 9.751, 16.424], [5.531, 7.681, 23.097], [9.983, 2.318, 21.303], [6.999, 0.682, 24.492], [4.126, 2.089, 20.939], [4.416, 9.431, 23.393], [6.775, 9.625, 18.277], [3.042, 2.432, 24.881], [1.451, 3.524, 17.656], [8.243, 4.17, 22.904], [0.19, 5.544, 19.862], [0.609, 5.933, 24.917], [9.623, 9.282, 21.156], [3.05, 9.432, 24.865], [1.298, 3.824, 19.989], [0.272, 0.684, 23.11], [2.991, 0.693, 22.914], [7.413, 4.179, 20.647], [4.201, 6.063, 21.305], [1.748, 4.177, 24.5], [8.293, 2.431, 24.872], [0.535, 5.258, 17.835], [0.283, 7.68, 23.1], [10.182, 0.435, 15.376], [8.256, 7.682, 22.899], [8.889, 0.729, 20.645], [1.618, 2.0, 20.702], [9.705, 7.415, 19.184], [0.608, 9.427, 24.916], [3.331, 6.594, 16.144], [10.43, 9.774, 17.675], [5.104, 9.464, 17.185], [4.233, 5.96, 17.433], [8.152, 1.829, 16.2], [10.44, 1.983, 17.59], [1.456, 3.414, 15.773], [5.83, 0.982, 15.324], [8.169, 9.764, 13.825], [6.863, 5.814, 14.391], [7.197, 1.988, 20.902], [3.89, 8.62, 13.882], [4.174, 7.03, 18.764], [0.169, 5.351, 14.405], [8.898, 4.52, 19.434], [5.998, 3.834, 19.252], [9.541, 0.643, 16.931], [8.47, 6.062, 17.462], [2.556, 10.126, 15.904], [1.901, 1.523, 14.433], [8.754, 4.429, 15.597], [6.348, 3.411, 15.167], [6.947, 6.058, 20.915]]}, "structure_after_r2SCAN": {"cell_angstrom": [10.5, 10.5, 30.0], "elements": "O Si O O O O Si O O O Si O O O Si O O Si O Si O Si O O O Si O Si Si O Si Si O O O O Si O O O O O Si O O O O O Si Si Si Si O O O O O O O O Si O O Si Si Si O O Si O Si O Hf O O O Hf Hf Hf O O O Hf Hf O O O Hf Hf O O Hf O O O O Hf O O Hf Hf Hf O O O O O O Hf O Hf O O O O O Hf O Hf Hf O Hf O Hf O O O O O O Hf O Hf O O O O O Hf Hf O O O O O Tc O O O Sr O Sr O Sr O Sr O O Tc Sr O Sr O O O", "tags": "101011110110010110111010100010111101110000100001001010100100000101101100222222211122122112121111122112221122211121212121212121212211221212111211111111111111111111111", "positions_angstrom": [[5.873, 1.696, 12.534], [9.276, 6.598, 8.794], [1.497, 10.003, 10.453], [2.996, 5.014, 5.077], [9.607, 0.653, 9.685], [8.801, 8.199, 11.823], [7.616, 3.266, 15.139], [3.836, 0.812, 10.958], [1.563, 6.036, 6.808], [8.674, 6.171, 10.218], [0.307, 0.504, 10.772], [9.256, 2.443, 7.362], [2.486, 1.594, 8.802], [7.592, 10.375, 11.105], [8.118, 1.306, 7.251], [10.031, 0.049, 12.163], [4.106, 5.423, 12.121], [5.619, 5.34, 8.348], [3.527, 8.758, 11.554], [3.163, 9.859, 10.488], [8.063, 2.72, 13.616], [3.418, 9.474, 7.331], [2.601, 3.92, 10.392], [8.483, 7.932, 8.276], [5.912, 8.424, 14.567], [4.455, 5.193, 5.78], [5.246, 6.572, 5.418], [1.819, 4.564, 6.145], [7.414, 8.857, 14.949], [4.248, 5.209, 7.438], [4.261, 1.464, 12.348], [1.681, 2.796, 9.651], [3.502, 2.89, 12.593], [8.675, 5.789, 12.885], [0.328, 7.123, 8.741], [6.526, 6.703, 11.745], [8.584, 9.732, 12.235], [1.632, 4.698, 12.856], [0.644, 3.569, 8.649], [4.739, 2.2, 7.494], [10.146, 8.079, 6.367], [4.772, 8.794, 6.756], [8.226, 6.692, 11.681], [6.522, 4.073, 7.829], [7.016, 1.912, 6.217], [3.622, 9.763, 8.934], [6.17, 6.789, 7.876], [7.938, 2.411, 10.977], [5.922, 2.996, 6.738], [5.887, 7.631, 6.503], [8.068, 1.055, 10.086], [8.675, 8.676, 6.85], [3.789, 0.602, 13.619], [8.685, 10.321, 6.899], [0.933, 2.009, 10.901], [0.257, 4.085, 6.042], [2.465, 3.141, 6.666], [3.939, 9.594, 21.073], [2.119, 8.528, 7.184], [7.323, 1.287, 8.665], [10.026, 3.853, 7.495], [3.101, 0.407, 6.598], [5.366, 3.873, 5.478], [5.569, 5.417, 11.427], [0.922, 7.451, 7.247], [7.09, 2.759, 12.312], [6.399, 4.205, 12.107], [9.201, 5.213, 7.895], [2.868, 4.29, 11.983], [5.347, 5.211, 9.882], [3.167, 1.871, 7.346], [7.318, 8.254, 6.013], [9.104, 2.593, 23.18], [7.749, 9.597, 24.641], [2.498, 6.093, 24.651], [7.749, 6.092, 24.642], [9.117, 6.092, 23.174], [6.447, 4.34, 24.28], [9.117, 9.594, 23.172], [6.692, 7.99, 18.569], [4.951, 0.888, 18.842], [7.954, 0.63, 18.476], [1.202, 7.843, 24.28], [6.454, 7.844, 24.272], [3.037, 4.556, 17.743], [7.69, 0.857, 22.69], [5.299, 2.595, 24.708], [2.926, 10.623, 17.401], [7.633, 7.753, 20.464], [2.441, 4.335, 22.699], [2.042, 9.386, 18.856], [1.194, 0.845, 24.288], [3.776, 1.994, 16.877], [1.015, 7.339, 20.137], [9.044, 6.275, 21.156], [8.276, 7.555, 15.292], [2.91, 7.843, 20.576], [0.046, 2.593, 24.71], [4.97, 4.341, 22.896], [4.099, 2.77, 18.714], [5.216, 0.729, 20.792], [3.864, 6.093, 23.178], [-0.279, 4.341, 22.897], [5.309, 6.098, 24.7], [6.661, 9.878, 20.343], [0.099, 0.588, 19.907], [2.453, 7.845, 22.696], [4.968, 0.847, 22.896], [3.852, 2.594, 23.187], [2.012, 2.014, 18.679], [0.086, 9.073, 19.358], [5.388, 5.947, 16.716], [5.31, 9.592, 24.702], [7.432, 9.924, 16.268], [4.979, 7.845, 22.884], [9.488, 2.486, 21.092], [6.447, 0.846, 24.279], [3.65, 2.257, 20.78], [3.864, 9.595, 23.18], [6.321, 9.804, 18.091], [2.49, 2.596, 24.668], [1.004, 3.632, 17.533], [7.691, 4.334, 22.692], [-0.252, 5.67, 19.694], [0.057, 6.097, 24.704], [9.116, 9.427, 20.953], [2.498, 9.596, 24.652], [0.862, 3.956, 19.843], [-0.28, 0.848, 22.897], [2.439, 0.857, 22.701], [6.988, 4.328, 20.442], [3.678, 6.223, 21.07], [1.196, 4.34, 24.287], [7.741, 2.595, 24.659], [0.153, 5.406, 17.681], [-0.269, 7.844, 22.887], [9.822, 0.752, 15.253], [7.704, 7.845, 22.686], [8.421, 0.889, 20.46], [1.173, 2.125, 20.559], [9.231, 7.565, 18.997], [0.056, 9.59, 24.703], [2.9, 6.742, 15.933], [9.992, 9.9, 17.478], [4.652, 9.71, 16.954], [3.783, 6.105, 17.236], [7.725, 1.985, 16.184], [9.997, 2.119, 17.536], [1.031, 3.466, 15.659], [5.436, 1.203, 15.299], [8.001, 9.825, 13.734], [6.613, 5.944, 14.277], [6.73, 2.143, 20.686], [3.609, 8.731, 13.89], [3.714, 7.198, 18.538], [-0.031, 5.393, 14.389], [8.476, 4.647, 19.224], [5.562, 4.004, 19.045], [9.136, 0.801, 16.796], [8.038, 6.204, 17.324], [2.068, 10.349, 15.753], [1.576, 1.703, 14.162], [8.47, 4.54, 15.557], [6.056, 3.592, 15.03], [6.475, 6.198, 20.669]]}, "run_times": ["melt and quench of 2 cells with the learned potential PET-MAD, 64 runs (165 atoms): 2,570 to 5,866 s each on 4 vCPUs (AMD EPYC, Intel Xeon).", "r²SCAN relaxation, 127 runs (165 atoms): 171 to 1,228 s each on 16 vCPUs (AMD EPYC, Intel Xeon).", "HSE06 single point, 4 runs (165 atoms): 699 to 2,235 s each on 16 vCPUs (AMD EPYC, Intel Xeon)."]}